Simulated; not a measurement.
{"fragment": "SiCl4", "formula": "SiCl4", "covered_by": "N(CH3)2*, 5 in the cell, or 3.3 a nm²", "face": "NbSi₂(10-12)", "about": "Part of a network of reactions for the thermal atomic layer deposition of NbSi2 on itself. The slab was cut from the crystal at rev-vdW-DF2's lattice (a = 4.810, c = 6.607 Å), and is 7.6 Å thick, with its lowest 52% of atoms held and Si outermost. In rev-vdW-DF2 it had the lowest surface energy, by only 1 to 3%, of 24 endings of 6 low-index faces that aren't polar, each in its smallest cell, at chemical potentials midway between those of the film's equilibria with its two neighbouring solids. In rev-vdW-DF2's tests of this slab with Cl, CO and an adatom, a finer k-mesh than the energies' moved an energy of adsorption by up to 0.006 eV (0.5%), a wider cell (where the site was the same) by 0.01 eV (1.0%), and more held layers by 0.03 eV (2.5%), where the percentages are of those energies' mean size.", "method": "Plane-wave PAW DFT in our DFT code. rev-vdW-DF2 made the structures and vibrations, from starts that learned potentials proposed, and r²SCAN+rVV10, optB88-vdW and RPBE are single points on those structures. optB88-vdW is close kin to rev-vdW-DF2, so their agreement shows little. RPBE has no dispersion, so it binds large fragments too weakly, to the slab and to each other. A star marks what is adsorbed. Energies are electronic, with no zero-point energy unless they say so. PET-MAD ran with D3 dispersion. The slab is Nb27Si60, with its lowest 45 atoms held, in a cell of 1.53 nm² by 30 Å, with a dipole correction. Its k-mesh is 2×2 shifted for structures and 3×3 shifted for energies, which are extrapolated from a Gaussian smearing of 0.2 eV. Each energy had a search for lower electronic states. rev-vdW-DF2's also tested for a magnet, and the other methods have spin only where it found one. In a bond or a structure the slab's atoms are marked (s) and the layer's (l), and z is from the slab's highest atom under the layer alone. Atoms count as bonded within 1.22 times the sum of their covalent radii plus 0.1 Å, and hollows of different stacking aren't told apart. Wavenumbers are with the slab held still, so by the reduced mass the stretch of a bond to one of its atoms is too low, by up to about half where that atom is much the lighter. The layer is held still too, so the stretch of a heavy atom's bond to one of its light atoms can be several times too low. The layer's copies are spectators, and whatever the equation names is added to them. Every structure has that same count, which stay whole on the slab but are arranged anew, and its energy is taken against the layer alone, as its own search arranged it, which needn't be the lowest way. What is added can squeeze the spectators into the rest of a small cell, which can cost more than on a wide face at this coverage. Only a metal atom that is added, bare or in a complex, may bond to spectators, and not if one of its ligands is their like. Any other bond to one counts as another species, and so as another step. Whether such a layer would form, or last at a process's temperature, isn't tested here.", "the_layer_alone_in_rev-vdW-DF2": {"copies_by_their_bonds": {"N to 1 Nb and 1 Si": 3, "N to 1 Si": 2}}, "known_errors": ["Against 9 binding energies of H, O and small molecules on Ru, Rh and Ir, derived from measurements, the mean absolute error was 0.33 eV (29% of the mean size) in rev-vdW-DF2, 0.49 (43%) in r²SCAN+rVV10, 0.33 (29%) in optB88-vdW and 0.29 (25%) in RPBE. In rev-vdW-DF2, all of them were too strong. RPBE's error is mostly that of NH₃ and two alkanes, which it binds too weakly or not at all. In rev-vdW-DF2, 7 differences between them of over 0.2 eV (0.61 on average) were 25% off, and 100% had the right sign. So rev-vdW-DF2 missed our pass mark (0.2 eV and 25%, with differences under 50% off and 85% right in sign). Trends between faces are barely tested. No measured case had a halogen, a precursor or a large ligand, or was on Mo or a compound.", "That check is of clean faces. Among spectators only two values were checked, water's binding among O on Ru and CO's barrier to burning among O on Rh (with 0.44 of a layer, against the measured 0.5), and the mean absolute error was 0.18 eV (20% of the mean size) in rev-vdW-DF2, 0.33 (37%) in r²SCAN+rVV10, 0.18 (21%) in optB88-vdW and 0.27 (30%) in RPBE. These are too few for a pass.", "A lower arrangement may exist. A fragment that is no step's reactant has seldom had such a start.", "Of 161 random states and tops on covered faces, a search twice as long from another seed found one lower by over 0.1 eV for 29 (18%), by 1.12 eV at most, and only a higher one for 25. It found one for 1 of the 2 that had none.", "In 14 random cases with no spin in the narrower cells, VASP's r²SCAN+rVV10 gave the saddles' heights over their two ends within 0.008 eV of this program's on average (1.0% of their mean size), and 0.04 eV at worst."], "search": "The learned potential PET-MAD relaxed 56 starts, and then 48 changes to the lowest. The starts brought the free molecule down onto the layer or into a hole in it, or took its poses from the clean face, so a lower form may lie behind a barrier. Some were set aside, as one of the slab's atoms left its site (1 start). Another learned potential relaxed the lowest again. DFT relaxed 6 of the proposed structures.", "reaction": "SiCl4(g) → SiCl4*", "its_energy_eV": {"covered": {"rev-vdW-DF2": -0.46, "r²SCAN+rVV10": -0.49, "optB88-vdW": -0.63, "RPBE": 0.31, "range": "0.94 eV, 199% of their mean size (0.17 eV without RPBE)", "signs": "differ, but only by RPBE's"}, "clean": {"rev-vdW-DF2": -0.41, "r²SCAN+rVV10": -0.41, "optB88-vdW": -0.52, "RPBE": 0.22}}, "rise_from_the_clean_face_eV": {"rev-vdW-DF2": -0.05, "r²SCAN+rVV10": -0.08, "optB88-vdW": -0.11, "RPBE": 0.09, "range": "0.20 eV, of values near zero (0.06 eV without RPBE)", "signs": "differ, but only by RPBE's"}, "in_rev-vdW-DF2": {"bonded": "it lies clear of the slab", "bonded_on_the_clean_face": "no bond to the slab", "bonds_to_the_slab_Å": "none, and the nearest contact is 3.66 Å", "own_bonds_Å": {"Cl1–Si2": 2.04, "Si2–Cl3": 2.04, "Si2–Cl4": 2.04, "Si2–Cl5": 2.03}, "bader_charge_e": -0.04, "bader_charges_e": {"Cl1": -0.72, "Si2": 2.86, "Cl3": -0.72, "Cl4": -0.72, "Cl5": -0.73}, "work_function_eV": {"the_layer_alone": 3.5, "with_it": 3.58}, "wavenumbers_cm-1": "12 26 28 31 41 51 139 144 205 206 209 389 578 581 588", "to_the_nearest_spectators_Å": ["Cl5–H(l) 2.89", "Cl1–H(l) 2.95", "Cl1–H(l) 3.00"], "structure_Å": "Cl1 0.00 0.00 3.61; Si2 0.04 -1.92 4.31; Cl3 -1.62 -2.23 5.44; Cl4 1.70 -2.17 5.46; Cl5 0.09 -3.22 2.75; H(l) -2.80 -3.20 2.70; H(l) 2.05 -1.13 1.81; H(l) -2.76 0.24 2.45"}, "run_times": ["a search for a fragment's layers with the learned potential PET-MAD (195 atoms): 8,173 s on 16 vCPUs (AMD EPYC).", "anneals by molecular dynamics, and relaxations with a learned potential, and not DFT (132 atoms): 112 s on one shared H100.", "relaxations with a learned potential, and not DFT, 2 runs (132 to 137 atoms): 1 to 2 s each on one shared H100.", "rev-vdW-DF2 relaxation of a slab in our DFT code, 11 runs (132 to 137 atoms): 113 to 751 s each on 16 vCPUs (AMD EPYC, Intel Xeon).", "rev-vdW-DF2 single point on a slab in our DFT code, with a search for lower electronic states, 4 runs (132 to 137 atoms): 103 to 527 s each on 16 vCPUs (AMD EPYC, Intel Xeon).", "a search for a fragment's poses with the learned potential PET-MAD (92 atoms): 521 s on 16 vCPUs (AMD EPYC).", "a search for a fragment's poses among spectators with the learned potential PET-MAD (137 atoms): 661 s on 16 vCPUs (AMD EPYC).", "r²SCAN+rVV10 single point on a slab in our DFT code, with a search for lower electronic states, 2 runs (132 to 137 atoms): 714 to 1,018 s each on 16 vCPUs (Intel Xeon).", "optB88-vdW single point on a slab in our DFT code, with a search for lower electronic states, 2 runs (132 to 137 atoms): 104 to 131 s each on 16 vCPUs (AMD EPYC, Intel Xeon).", "RPBE single point on a slab in our DFT code, with a search for lower electronic states, 2 runs (132 to 137 atoms): 36 to 71 s each on 16 vCPUs (AMD EPYC).", "rev-vdW-DF2 force constants of an adsorbate by finite differences in our DFT code (137 atoms): 561 s on 16 vCPUs (AMD EPYC)."]}